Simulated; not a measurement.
{"film": "amorphous In–Ga–Zn oxide (In:Ga:Zn = 2:1:2)", "defect": "an oxygen vacancy", "method": "Plane-wave PAW DFT in VASP 6.6.1, with the potentials In_d, Ga_d_GW, Zn, O and H, at 450 eV, in a periodic amorphous cell of about 72 metal atoms, made self-consistent at the one k-point (¼, ¼, ¼). Each run begins with a rough one in PBEsol, which in a charged cell gives a BRMIX warning, as it starts from neutral atoms. Every run is a single point at a structure that r²SCAN relaxed in our DFT code, in a cell that a learned potential had quenched. A defect's structure is a minimum from a search about one site. It needn't be the lowest there, nor its charge the stable one. The cell has one defect for about 100 O, and a uniform background cancels any charge. Its O are matched to the perfect film's by the least movement, which also names any vacant site, and a distance from the defect is from the nearest of that site and its H. r²SCAN and LAK are meta-GGAs, and HSE06 is a screened hybrid. A quadrupole coupling, as NMR sees it, is C_Q = eQV_zz/h, where V_zz is the largest principal value in size of the electric field gradient at the nucleus, with the atoms at rest and no spin. η is that tensor's asymmetry, from 0 to 1, and near 1 the sign of C_Q means little. Q is 2.85783 for ²H, −25.58 for ¹⁷O, 772 for ¹¹⁵In, 107 for ⁷¹Ga and 122 for ⁶⁷Zn, in mb (Pyykkö, Mol. Phys. 116, 1328, 2018), the last good to 8%. The cores are frozen, so their polarisation is left out. The atoms described are any H, any hydroxyl's O, the nearest metal to any H on metal and, where electrons are trapped, the nearby metal or pair of metals whose spheres gain most s electrons in r²SCAN. Beside an H, those must also match the metals that hold the electrons in our DFT code. If that leaves no O or no metal, the most changed one is added, which is that within 4 Å whose 1s level the defect moves most, up or down. In, Ga and Zn count as bonded to O within 2.65, 2.35 and 2.5 Å, and to H within 2.45, 2.2 and 2.25, and H to O within 1.3.", "film's_making": "The film is modelled by 7 cubic, periodic and stoichiometric cells of 161 atoms, with no surface and no hydrogen of their own. A learned potential cooled each from a melt, at 10 K/ps from 1,900 to 700 K, at no pressure. 1 more of this film's cells was dropped for beginning to crystallise. r²SCAN relaxed the cells to zero pressure, though a cube keeps a shear stress of about 1 GPa, and aged them: it put a vacancy (neutral, and +2) or a proton at each O, or a hydride beside each metal atom, relaxed, undid that and relaxed again, and kept any form that was over 0.04 eV lower with no O–O or metal–metal bond. A wider search can still find lower ones. A sputtered or ALD film isn't made so, and its structure may differ.", "known_errors": "Against PySCF's r²SCAN with all electrons in 11 small molecules, the gradients at In, Ga and Zn were on average 10 to 12% too small with the usual potentials, and 2 to 4% with semicore ones, which free the next s and p shells. With either they were about 4% too small at O, and 3% too large at H. In four cells of amorphous InGaZnO₄, semicore potentials raised In's by 10%, Ga's by 9% and Zn's by 4%. No value here is corrected for that. In five defects' cells with the usual potentials, a cutoff of 600 eV or four k-points moved an element's in r²SCAN by under 1% on average. No larger cell was tried, and no second code has repeated a film.", "lab_check": "Against seven measured couplings of Zn, Ga and O in crystalline oxides and hydroxides, r²SCAN's median miss was 20%, which misses our bar of 15%, LAK's 20% and HSE06's 18%. r²SCAN's were 20 to 26% too small at three Ga, 43% at the one Zn, and up to 17% too large at three O. With semicore potentials, which we tried afterwards, its median miss was 18%. We found none at In or H, or in a film.", "series": "Quadrupole couplings: oxygen vacancies in amorphous In–Ga–Zn oxide (In:Ga:Zn = 2:1:2)", "cell": {"name": "cell 4, site 157", "atoms_with_no_defect": "In28 Ga14 Zn28 O91", "side_Å": 12.72, "film's_density_g/cm³": 6.03}, "charge": "+2", "metals_about_the_vacant_site_in_the_perfect_film": "In2GaZn", "atoms_within_4_Å_of_the_defect_or_described_below,_by_their_numbers_in_this_cell,_xyz_in_Å": "the vacant site: 0.00 0.00 0.00; O 134: -0.92 -0.49 1.09; Zn 50: 0.21 -1.91 -0.08; Ga 35: -1.74 0.89 0.14; O 92: 1.99 0.42 -1.07; O 94: -0.64 -1.03 -2.02; In 10: 2.02 0.28 1.20; O 75: 1.00 2.07 0.71; In 1: 0.39 1.16 -2.30; O 125: -1.33 1.84 -1.41; O 82: 1.72 -1.84 1.39; O 72: 1.83 -2.26 -1.44; O 106: -3.19 -0.06 -0.55; Ga 29: -1.52 -0.55 2.87; O 102: -2.06 2.16 1.47; Zn 46: 2.37 2.52 -0.67; O 145: 1.53 0.24 3.23; Ga 38: 3.29 -0.98 -1.28; O 119: -0.23 -3.84 0.13; In 14: -2.64 -1.55 -2.33; In 20: 0.86 -1.86 -3.27; Ga 32: 1.04 -2.15 3.07", "about_this_form": ["A wider search in r²SCAN has since found a lower form at this site and charge."], "nuclei": [{"nucleus": "¹⁷O of atom 134", "is": "the most changed O within 4 Å", "neighbours_(and_how_many_O_each_metal_has)": "Ga at 1.87 Å (4 O), Ga at 1.88 Å (4 O), Zn at 2.16 Å (5 O)", "from_the_defect_Å": 1.51, "in_the_perfect_film": "Ga at 1.78 Å (4 O), Ga at 1.91 Å (5 O), In at 2.15 Å (6 O)", "moved_from_there_Å": 1.46, "in_the_perfect_film_in_r²SCAN": {"C_Q_MHz": 4.41, "η": 0.66}, "C_Q_MHz": {"r²SCAN": 5.49, "LAK": 5.19, "HSE06": 5.7}, "η": {"r²SCAN": 0.61, "LAK": 0.64, "HSE06": 0.59}}, {"nucleus": "⁷¹Ga of atom 29", "is": "the most changed metal within 4 Å", "neighbours": "O at 1.84, 1.85, 1.88 and 1.90 Å; nearest metal Zn at 2.89 Å", "from_the_defect_Å": 3.3, "in_the_perfect_film": "O at 1.78, 1.84, 1.85 and 1.86 Å; nearest metal Zn at 2.81 Å", "moved_from_there_Å": 0.43, "in_the_perfect_film_in_r²SCAN": {"C_Q_MHz": -15.6, "η": 0.86}, "C_Q_MHz": {"r²SCAN": 18.2, "LAK": 18.2, "HSE06": 18.9}, "η": {"r²SCAN": 0.55, "LAK": 0.55, "HSE06": 0.55}}], "other_atoms_within_4_Å": {"columns": "the atom (and its neighbours), its distance from the defect in Å, C_Q in MHz in the perfect film in r²SCAN, the same here in r²SCAN, LAK and HSE06, and η here in r²SCAN", "rows": ["Zn 50 (5 O, was 4 O) 1.92 -27.1 -4.0 -4.2 -4.5 0.69", "Ga 35 (4 O, was 5 O) 1.97 -8.0 19.7 19.7 20.3 0.30", "O 92 (In2GaZn) 2.30 -3.47 -2.56 -2.39 -2.72 0.77", "O 94 (In3Zn, was In3) 2.36 5.00 2.60 2.41 2.75 0.86", "In 10 (5 O, was 6 O) 2.37 155 309 305 326 0.11", "O 75 (In2Zn) 2.40 -5.37 -5.22 -4.92 -5.55 0.64", "In 1 (5 O, was 6 O) 2.61 -214 -259 -256 -273 0.65", "O 125 (In2Ga) 2.67 5.91 6.87 6.45 7.13 0.24", "O 82 (InGaZn2) 2.87 2.71 -3.26 -3.11 -3.41 0.62", "O 72 (In2GaZn) 3.24 -3.41 2.80 -2.69 2.94 0.99", "O 106 (In2Ga2) 3.24 -2.58 2.05 1.96 2.14 0.81", "O 102 (InGa2, was In2Ga2) 3.32 2.41 4.57 4.32 4.73 0.64", "Zn 46 (4 O) 3.52 29.1 33.5 33.9 34.3 0.56", "O 145 (In3, was In3Ga) 3.58 3.03 2.72 2.48 2.93 0.82", "Ga 38 (5 O, was 4 O) 3.66 24.1 -19.4 -19.6 -20.0 0.43", "O 119 (In2Zn2) 3.85 3.33 2.92 2.77 3.05 0.08", "In 14 (5 O) 3.85 -159 -145 -143 -155 0.97", "In 20 (5 O) 3.86 -369 255 252 270 0.86", "Ga 32 (4 O, was 5 O) 3.89 -22.0 -21.5 -21.7 -22.4 0.84"]}, "run_times": ["r²SCAN ground state, with core levels and field gradients, in VASP, 2 runs (160 to 161 atoms): 479 to 863 s each on 16 vCPUs (AMD EPYC, Intel Xeon).", "LAK ground state, with core levels and field gradients, in VASP (160 atoms): 1,004 s on 16 vCPUs (AMD EPYC).", "HSE06 ground state, with core levels and field gradients, in VASP (160 atoms): 2,085 s on 16 vCPUs (AMD EPYC)."]}